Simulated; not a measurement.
{"formula": "HfV4Mo", "space_group": "F-43m", "property": "electric field gradients and quadrupole couplings", "method": {"name": "r²SCAN", "program": "dft", "known_error": "In our tests on 74 crystals, none a known magnet or with a U, 83 quadrupole couplings lay typically 10% from the measured ones, but small ones can be far off, and in four salts with nearly degenerate d orbitals Fe's Mössbauer splittings were mostly 1.6 to 3 times too large."}, "notes": ["The gradients are for atoms at rest. Vzz is the tensor's principal value of largest size. A coupling is the size of eQVzz/h, for the isotope's tabulated quadrupole moment Q (Stone, IAEA, INDC(NDS)-0833, 2021).", "Spin–orbit coupling is left out, which can move the gradients at and beside Hf. In our tests it moved some heavy elements' by next to nothing, and Bi's in Bi₂Se₃ by over half.", "The gradients are those of the magnetic state, whose order, uneven filling of the orbitals or slight distortion can give a site a gradient or an asymmetry that the structure's symmetry forbids. Where it makes a site's atoms differ, the largest is given. An NQR line leaves out the hyperfine field of that order, which would split it."], "caution": "The crystal's structure or ground state is in some doubt; see the notes after the results.", "structure": {"cell": {"a": 7.123}, "sites": [["Hf", "4a", 0, 0, 0], ["V", "16e", 0.6254, 0.6254, 0.6254], ["Mo", "4c", 0.25, 0.25, 0.25]], "relaxed_in": "r²SCAN", "starting_structure": "a calculated one from the Alexandria database"}, "values": {"sites": {"Hf": {"Vzz_1e21_V_per_m2": 0.0}, "V": {"Vzz_1e21_V_per_m2": 2.61, "asymmetry": 0.0, "Vzz_axis": "along ⟨111⟩", "isotope": "51V", "quadrupole_coupling_size_MHz": 3.29, "highest_NQR_line_MHz": 0.704}, "Mo": {"Vzz_1e21_V_per_m2": 0.0}}}, "ground_state": {"method": "r²SCAN", "program": "dft", "energy_above_hull_meV_per_atom": 60, "magnetic_order": "ferromagnetic", "kind_of_order_is_decided_in_this_method": false}, "notes_on_the_results": {"notes": ["Among the atoms of V, Vzz lies along 4 different directions.", "By Löwdin's projections, V's d orbitals hold 4.02 electrons, and dxy + dx²−y² − (dxz + dyz)/2 − dz² is −0.21, with z along the axis of Vzz. These counts move charge from anions to cations, so they compare only between sites with like neighbours, and to about 0.03 electron. A positive imbalance makes Vzz more positive, but uneven p orbitals, which aren't counted, often outweigh it.", "The remaining notes are on the crystal's structure and ground state.", "DFT often gives a metal weak moments that the real one lacks, so this one's may not be real."]}, "run_times": {"this_property": ["r²SCAN single point with electric field gradients, 2 runs (6 atoms, spin-polarised): 91 s (13×13×13 k-mesh) and 2.4 min (16×16×16 k-mesh) on 4 vCPUs (AMD EPYC).", "r²SCAN single point (6 atoms, 1,024 k-points, spin-polarised): 54 s on 4 vCPUs (AMD EPYC).", "Together these used 19 vCPU-minutes."]}}